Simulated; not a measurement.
{"formula": "Ba2YIrO6", "space_group": "Fm-3m", "property": "orbital make-up of the electronic states", "method": {"name": "r²SCAN, with Löwdin's projections of the states", "program": "our DFT code", "known_error": "In our tests on 61 crystals, our DFT code and VASP agreed within 0.05 eV on a centre and 1 point on a share nine times in ten, but another choice of orbitals often changes a share by 10 to 60% of itself, and typically moves a centre by 0.1 eV, or by 0.3 for an early metal's d and 0.7 for a metal's p."}, "notes": ["Our DFT code projects the states on free atoms' orbitals, made orthogonal by Löwdin's method, and our own script averages over energy, so counts and shares are approximate.", "A shell's centre is the mean energy of the middle 80% of its filled states, over all its element's atoms, and its marks are the means around their 10% and 90% points. Its count includes its share of the bonds, so a formally empty shell has one too.", "What a shell has below the lowest energy that is counted, as in the 2s bands of N, O and F, is left out, so its count can be short.", "Energies are from the Fermi level, and states are counted down to −12 eV, or −17 for Ba 5p. A shell may have gaps between its marks, so its centre is a mean and needn't be a level. Weight in a distant band can pull a mark far out, and the centre too.", "Densities of states are of both spins, and are converged to about 5%, except beside narrow peaks and in dips. Those at the Fermi level are averaged over about 0.1 eV, so beside a steep edge they take in its tail.", "The rest of the states lies in shells that aren't named, such as most elements' outer s, or in no orbital, as between the atoms. Most metals' empty p shells aren't projected on, so their neighbours' counts and shares take in part of that weight.", "The empty d shell of Ba is projected on for the shares, and not for the counts.", "The d shells of Ba and Y are wide enough to take in part of the neighbours' states, so their weight in the filled states and at the Fermi level can be too high.", "These states are calculated without spin–orbit coupling, which would split Ba 5p and Ir 5d.", "The remaining notes are on the crystal's structure and ground state.", "Without a U, r²SCAN can turn an insulating oxide or halide with moments into a metal.", "The magnetic orders were compared without spin–orbit coupling, which is strong on Ir, and can change which is lowest.", "r²SCAN can give a metal moments that are too large, or that the real one lacks, and can choose the wrong order."], "caution": "The crystal's structure or ground state is in some doubt; see the notes after the results.", "values": {"filled_shells": {"Ba 5p": {"electrons_per_atom": 5.9, "centre_eV": -12.26, "lower_mark_eV": -12.5, "upper_mark_eV": -11.5}, "Y 4d": {"electrons_per_atom": 1.3, "centre_eV": -3.88, "lower_mark_eV": -6.6, "upper_mark_eV": -1.4}, "Ir 5d": {"electrons_per_atom": 6.3, "centre_eV": -4.67, "lower_mark_eV": -6.7, "upper_mark_eV": -0.5}, "O 2p": {"electrons_per_atom": 5.0, "centre_eV": -3.55, "lower_mark_eV": -6.2, "upper_mark_eV": -1.8}}, "states_at_the_fermi_level_per_eV_per_atom": 0.3, "mean_states_per_eV_per_atom_in_ranges_from_the_fermi_level": {"−1.5 to 0 eV": 0.26, "−0.3 to 0 eV": 0.22, "0 to 0.3 eV": 0.41, "0 to 1.5 eV": 0.13}, "shares_at_the_fermi_level_percent": {"Ir 5d": 55, "O 2p": 35, "Ba 5d": 4, "Y 4d": 3, "the rest": 3}, "states_at_the_fermi_level_per_eV_per_atom_of_its_element": {"Ba 5d": 0.059, "Y 4d": 0.1, "Ir 5d": 1.64, "O 2p": 0.18}}, "structure": {"cell": {"a": 8.355}, "sites": [["Ba", "8c", 0.25, 0.25, 0.25], ["Y", "4a", 0, 0, 0], ["Ir", "4b", 0.5, 0.5, 0.5], ["O", "24e", 0.2649, 0, 0]], "relaxed_in": "r²SCAN", "starting_structure": "a calculated one from the Materials Project"}, "ground_state": {"method": "r²SCAN", "program": "our DFT code", "energy_above_hull_meV_per_atom": 0, "magnetic_order": "ferromagnetic"}, "notes_on_the_results": {"notes": ["Within 1.5 eV of the Fermi level the density of states, per eV and atom and averaged over about 0.1 eV, is highest (0.49) at −0.80 eV. It stays above half of that from −1.13 to −0.53 eV. Within 1.5 eV of the Fermi level it is lowest (0.000) at the upper end of that range.", "The remaining notes are on the crystal's structure and ground state.", "The Ir ions lie on a symmetry axis and, by a rough count from the net moment, may have their d level partly filled. Uniform strains that split it led to no clearly lower state, but no run started from a Jahn–Teller distortion that alternates from ion to ion. So r²SCAN could have missed a gap that needs such a distortion, or an order of the orbitals or charges.", "By the formula's charges, its Ir has four 5d electrons, and in an octahedron spin–orbit coupling usually leaves such an ion with no moment (J = 0). So the real crystal may well have no moments on Ir, and no order of them. In our tests K₂OsBr₆ and Ba₂YIrO₆ kept their moments even with the coupling, though both are really non-magnetic (Warzanowski et al., doi:10.1103/PhysRevB.108.125120, 2023; and Hammerath et al., arXiv:1707.06027, 2017)."]}, "run_times": {"this_property": ["Our DFT code, r²SCAN single point with density of states, 2 runs (10 atoms, 8×8×8 k-mesh, 14×14×14 k-mesh for the density of states, spin-polarised): 13 to 33 s each on 16 vCPUs.", "Of these, the runs added for the analysis of the shells used 8.8 vCPU-minutes.", "Of these, the runs added for the analysis of the Fermi level used 3.5 vCPU-minutes."]}}